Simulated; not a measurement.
{"formula": "TaRhGe", "space_group": "Pnma", "property": "dilute substitutional solute", "of": {"solute": "Sr"}, "method": {"name": "r²SCAN supercell, relaxed in a fixed cell and corrected for its strain", "program": "dft", "known_error": "In pure non-magnetic metals, plain r²SCAN missed 22 measured heats of solution by 0.13 eV on average and up to 0.5, 32 changes of volume by 0.6 Å³ and up to 3.8, with transition metals' the worst, and 18 bindings with a vacancy by 0.07 eV and up to 0.2, and all three heats at saturation were 0.3 to 0.7 eV too high; no compound was checked."}, "notes": ["One atom of Sr took the place of one of Ta or Rh or Ge in a supercell of 48 atoms that repeats every 9.8 Å, and the atoms were relaxed in the fixed cell. Each of three unlike sites was calculated.", "The values leave out spin–orbit coupling.", "The remaining notes are on the crystal's structure and ground state.", "A real form can lie above another if it is made at high pressure or temperature. DFT can also misrank two forms, as r²SCAN puts rutile above anatase, and hcp Co above bcc."], "values": {"replaces": "Ta", "heat_of_solution_from_its_element_eV": 1.34, "chemical_potential_of_the_replaced_atom_for_that_heat_from_its_element_eV": -0.65, "heat_of_solution_at_saturation_eV": 2.96, "change_of_volume_Å3_per_solute_atom": 12.2}, "structure": {"cell": {"a": 6.432, "b": 3.827, "c": 7.426}, "sites": [["Ta", "4c", 0.0279, 0.25, 0.1777], ["Rh", "4c", 0.1436, 0.25, 0.5632], ["Ge", "4c", 0.26, 0.25, 0.8759]], "relaxed_in": "r²SCAN", "starting_structure": "a calculated one from the Materials Project"}, "ground_state": {"method": "r²SCAN", "program": "dft", "energy_above_hull_meV_per_atom": 27, "magnetic_order": "none"}, "notes_on_the_results": {"notes": ["Its heat of solution on Ta is 1.34 eV, counted from fcc Sr (space group Fm-3m, ferromagnetic in r²SCAN, unlike the real metal; the moments lower that metal by about 8 meV per Sr atom). That is for the growth of the host that favours the solute most, with a chemical potential, counted from the element at 0 K, of −0.65 eV for Ta, in equilibrium with solid RhGe from the Materials Project. The heat would be 5.61 eV on Rh and 6.63 eV on Ge, in the growth that favours each. So those differences needn't be site preferences. The Sr prefers the site of Ta to that of Rh by 4.27 eV where the host is grown poorest in Ta or Rh, and the site of Ta to that of Rh by 4.14 eV where it is poorest in Ge. At saturation the heat on Ta is 2.96 eV, with chemical potentials, counted from the elements at 0 K, of −1.22 eV for Sr and −0.25 eV for Ta, in equilibrium with solid Ta₅Ge₃ from our own calculations, solid TaRh₂ from our own calculations and solid SrRh₂Ge₂ from the Materials Project. That heat depends on how stable solid Ta₅Ge₃ and solid TaRh₂ really are, for which only a predicted structure was used. The higher the heat at saturation, the less dissolves.", "With the Sr on Ta, relaxing moves the nearest atoms: 5 Ge by 0.09 Å outwards; 6 Rh by 0.05 Å outwards on average. The Sr ends 0.06 Å off the site, and as nearest neighbours has 5 Ge at 2.79 to 2.83 Å and 6 Rh at 2.97 to 3.08 Å. By the cell's stress and the host's bulk modulus, each atom of Sr would swell the crystal by 12.2 Å³, or 80% of a mean atom's volume. For the fixed cell's strain, 0.10 eV has been taken off its energy there. For a large misfit, larger cells changed the heats by up to 0.2 eV in our three tests, and may change them by more. This state has no moments, and no run started with one on the solute.", "On Rh the Sr would change the volume by +18.1 Å³, and has 4 Ge at 2.66 to 2.72 Å, 2 Rh at 2.80 Å and 6 Ta at 3.02 to 3.16 Å. On Ge it would change the volume by +14.7 Å³, ends 0.62 Å off the site, and has 4 Rh at 2.61 to 2.96 Å and 3 Ta at 2.65 to 2.78 Å.", "No site between the atoms was calculated. Each cell was relaxed again after the Sr had been pushed 0.3 Å off its place, so that no symmetry could hold it. That gained no more than 0.02 eV. A lower form may still have been missed. Zero-point motion and the entropy of vibrations are left out.", "The remaining notes are on the crystal's structure and ground state.", "The crystal lies 27 meV per atom above another structure of this formula, one built by analogy with a form of TaRhSn, in space group F-43m."]}, "run_times": {"this_property": ["Choice of a supercell: 2 s on 16 vCPUs (AMD EPYC).", "r²SCAN single point, 9 runs: from 11 s (12 atoms, 864 k-points) to 3.2 min (48 atoms, 6×6×6 k-mesh) on 16 vCPUs (AMD EPYC), summing to 12 min.", "r²SCAN relaxation in a fixed cell, 9 runs (48 atoms, 3×3×3 k-mesh): from 35 s (5 steps) to 2.0 min (7 steps) on 16 vCPUs, summing to 10 min.", "Together these used 5.8 vCPU-hours.", "Its runs, timed or not, include those on the perfect crystal, but not any shared ones behind its elements' energies and its competing phases."]}}